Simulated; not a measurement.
{"formula": "NaBaBi", "space_group": "P-62m", "property": "Pockels effect", "method": {"name": "r²SCAN perturbation theory for χ⁽²⁾, the Raman tensors and the Born charges, and r²SCAN+rVV10 finite displacements for the vibrations at Γ, in a clamped cell at 0 K and at low optical frequency", "program": "The DFT code, with our own scripts for combining those by Veithen, Gonze and Ghosez's formula", "known_error": "In our tests on three crystals whose gaps in r²SCAN are under 1.5 eV, CdSe's r was 0.9 times the measured one, GaAs's 1.4 times, and CuCl's had the wrong sign."}, "notes": ["r is in Voigt's notation, with x along a and z along c. Symmetry gives the entries that aren't listed, and all change sign in the inverted crystal.", "Each largest value is over all polarisations of the light and directions of the field. The field's sense, which isn't given, is the one that makes r positive, and its parts' signs follow that.", "A field E changes the refractive index n by −n³rE/2.", "If spin–orbit coupling, which this response leaves out, makes the real gap narrower than r²SCAN's is without it, the electrons' response is probably larger, and if it closes or inverts the gap these values don't hold.", "The tests that give the known error had no compound of Bi.", "The remaining notes are on the crystal's structure and ground state.", "The ground state's two gaps alone don't show whether spin–orbit coupling has inverted the bands.", "Without spin–orbit coupling, the gap in r²SCAN+rVV10 of a compound of Pb, Bi or Po can be far wider than the real one, as it is in PbTe and Bi₂Te₃.", "With spin–orbit coupling a gap in r²SCAN+rVV10 is usually too narrow, unless the bands are inverted, so it needn't be nearer the real one than the gap without."], "values": {"largest_r_pm_per_V": 3.41, "largest_n3r_pm_per_V": 98.8, "largest_n3r_over_the_permittivity_along_the_field_pm_per_V": 5.9, "of_the_largest_r": {"light_polarised": "along a", "field": "along a", "electrons_part_pm_per_V": 2.14, "ions_part_pm_per_V": 1.28, "clamped_permittivity_along_the_field": 16.8, "vibrations_that_give_most": [{"frequency_cm-1": 78, "part_pm_per_V": 1.32, "kinetic_energy": "53% on Ba and 47% on Bi"}, {"frequency_cm-1": 70, "part_pm_per_V": -0.69, "kinetic_energy": "91% on Bi"}, {"frequency_cm-1": 133, "part_pm_per_V": 0.64, "kinetic_energy": "90% on Na"}]}, "r_pm_per_V": {"r11": -3.41}, "electrons_parts_pm_per_V": {"r11": -2.14}, "ions_parts_pm_per_V": {"r11": -1.28}, "refractive_indices_for_light_polarised": {"across c": 3.071, "along c": 3.114}}, "structure": {"cell": {"a": 8.6, "c": 5.125}, "sites": [["Na", "3f", 0.2404, 0, 0], ["Ba", "3g", 0.5811, 0, 0.5], ["Bi", "1b", 0, 0, 0.5], ["Bi", "2c", "1/3", "2/3", 0]], "relaxed_in": "r²SCAN+rVV10", "starting_structure": "a measured one from the Crystallography Open Database"}, "ground_state": {"method": "r²SCAN+rVV10", "program": "dft", "energy_above_hull_meV_per_atom": 0, "magnetic_order": "none"}, "notes_on_the_results": {"notes": ["The electrons' response keeps r²SCAN's own gap, which is about 0.9 eV on its k-mesh, though a mesh can miss the band edges. The cell is clamped, as above its acoustic resonances, so the part that a piezoelectric strain adds is left out.", "The product n³r is largest for about the same light and field as r.", "The ratio of n³r to the clamped permittivity along the field is largest for about the same light and field as r."]}, "run_times": {"this_property": ["r²SCAN DFPT Raman tensors and χ⁽²⁾ with their ground state (9 atoms, 45 k-points, 250-point k-mesh for the density and further k-points of its own for the field's response): 6.4 min on 16 vCPUs (AMD EPYC).", "r²SCAN+rVV10 finite-difference Γ-point phonons with their ground state (9 atoms, 96 k-points): 6 s on one H100 GPU.", "r²SCAN DFPT permittivity and Born charges with their ground state (9 atoms, 96 k-points, further k-points of its own for the field's response): 31 s on 16 vCPUs (AMD EPYC).", "Together these used 1.8 vCPU-hours and 6 s of an H100."]}}